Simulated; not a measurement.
{"formula": "Eu2AmTaO6", "space_group": "P2_1/c", "property": "Mössbauer parameters", "of": {"nucleus": "151Eu"}, "method": {"name": "r²SCAN", "program": "dft", "known_error": "In our tests its isomer shifts missed 26 measured ones by 1.3 mm/s on average, of a range of 14."}, "notes": ["The parameters are for atoms at rest. Velocities are for the γ ray of 21.54 keV. The coupling is eQVzz, for the ground level's tabulated quadrupole moment Q of +903 mb (Stone, IAEA, INDC(NDS)-0833, 2021).", "The isomer shift is against EuF₃, from the density at the nucleus by a straight line that is fitted to the measured shifts of 26 sites. It spreads the shifts of Eu(II) about half as widely again as they are measured. For Eu(III) it has held only in oxides and a fluoride. Beside Cl and Br, r²SCAN left that ion partly divalent, and its shift 4 mm/s too low. We haven't compared this nucleus's calculated couplings with measured ones.", "Spin–orbit coupling is left out, which can move the gradients at and beside Eu, Am and Ta. In our tests it moved some heavy elements' by next to nothing, and Bi's in Bi₂Se₃ by over half.", "The gradients are those of the magnetic state, whose order, uneven filling of the orbitals or slight distortion can give a site a gradient or an asymmetry that the structure's symmetry forbids.", "Where the asymmetry is near 1, the signs and Vzz's axis say little.", "The remaining notes are on the crystal's structure and ground state.", "Nearly all the compounds of Am from which the hull is built are copies of like elements' compounds, so a missing competing phase is likelier than usual.", "r²SCAN can make the volume of a compound of divalent Eu 5% too small.", "A partly filled 5f shell has several states in r²SCAN, and a calculation can end in one that is up to 0.1 eV per atom above the lowest, with another gap and another ranking of the magnetic orders. In our tests against measurement, r²SCAN bound trivalent americium too weakly, by about 0.8 eV for each Am atom, and tetravalent by 0.4. So it can make americium divalent where it really isn't.", "The ground state's moments on americium are the spins alone, without the orbital moments that spin–orbit coupling brings. In trivalent americium, the usual kind, the orbital moment cancels the spin, so americium may really have no moment.", "With spin–orbit coupling a gap in r²SCAN is usually too narrow, so it needn't be nearer the real one than the gap without.", "r²SCAN can choose the wrong magnetic order, or give one to a crystal that really has none."], "values": {"sites": {"Eu": {"isomer_shift_mm_per_s": -10.0, "quadrupole_coupling_mm_per_s": -15.46, "Vzz_1e21_V_per_m2": -12.3, "asymmetry": 0.91, "Vzz_axis": "at 63° to its shortest bond (to O)"}}}, "structure": {"cell": {"a": 5.796, "b": 5.989, "c": 10.115, "beta": 124.53}, "sites": [["Eu", "4e", 0.2656, 0.0542, 0.748], ["Am", "2a", 0, 0, 0], ["Ta", "2d", 0.5, 0, 0.5], ["O", "4e", 0.1615, 0.0446, 0.2754], ["O", "4e", 0.2796, 0.6828, 0.0567], ["O", "4e", 0.3936, 0.2238, 0.0666]], "relaxed_in": "r²SCAN", "starting_structure": "a guess, made by putting other elements into another crystal's structure, with its cell estimated from like compounds, by learned potentials and a fit to DFT's volumes"}, "ground_state": {"method": "r²SCAN", "program": "dft", "energy_above_hull_meV_per_atom": 7, "magnetic_order": "ferromagnetic"}, "notes_on_the_results": {"notes": ["No hyperfine field is given, since in our tests at Eu and Gd its contact part was 3 to 8 times the whole measured field.", "The remaining notes are on the crystal's structure and ground state.", "r²SCAN puts europium's filled 4f states too high, so the real gap may be much wider than r²SCAN's. r²SCAN puts the filled 5f levels of americium too high and the empty ones too low, so the real gap may be much wider than r²SCAN's, as it was by 1.5 to 2 eV in our tests of three dioxides."]}, "run_times": {"this_property": ["r²SCAN single point with electric field gradients (20 atoms, 160 k-points, spin-polarised): 8.4 min on 16 vCPUs (Intel Xeon)."]}}